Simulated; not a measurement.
{"formula": "Li7TaO6", "space_group": "R3", "property": "relaxed structure and formation energy", "method": {"name": "r²SCAN", "program": "dft", "known_error": "On oxides and halides in our tests, it missed measured formation enthalpies by 0.07 eV per atom and volumes by 1% on average. Its competing phases and elements may have used one too. Put on one zero, their energies agreed within 0.13 meV per atom in nine of ten, but about one magnetic run in fifty ended in another state."}, "notes": ["A learned potential took the relaxation's first steps, and DFT finished it. No distortion of lower symmetry was looked for, except any that an order of spins or orbitals brings, so the crystal may be unstable against one.", "The values with spin–orbit coupling rest on a further run, with no atom moved. All the others leave it out.", "The hull is built from a list of measured and predicted phases of these elements, in the same method. Most of those were relaxed by a learned potential and then loosely by DFT, which in a few left the potential's cell as it was.", "In our tests the cohesive energies of 22 transition metals missed by 0.4 eV per atom on average, and a compound carries its elements' errors in proportion.", "A label such as Li1 counts that element's sites, in the structure's order.", "The formation energy is relative to bcc Li, bcc Ta and O₂ molecules.", "Our list of phases has no other structure of this formula, so none was compared.", "In a wide-gap oxide of Ti, V, Nb, Ta, Mo or W, the gap in r²SCAN is typically 0 to 15% below the measured edge of absorption, by our tests."], "values": {"formation_energy_eV_per_atom": -2.377, "energy_above_hull_meV_per_atom": 35, "cohesive_energy_eV_per_atom": 4.95, "band_gap_eV": 5.01, "gap_is_direct": false, "least_direct_gap_eV": 5.23, "density_g_per_cm3": 4.22, "volume_Å3_per_atom": 9.14, "magnetic_order": "none", "formation_energy_with_spin_orbit_eV_per_atom": -2.376, "band_gap_with_spin_orbit_eV": 4.96, "least_direct_gap_with_spin_orbit_eV": 5.15, "dimensions_of_bonding": 3, "is_polar": true, "nearest_neighbours_Å": {"Li–O": 1.86, "Ta–O": 1.98}, "neighbours": {"Li1": "6 O (3 at 2.07 and 3 at 2.38 Å) [LiO₆ octahedron, uneven bonds, angles 77 to 99°]", "Li2": "4 O at 1.86 to 2.01 Å [LiO₄, with angles of 89 to 129°]", "Li3": "4 O at 1.94 to 1.98 Å [LiO₄, with angles of 93 to 137°]", "Ta": "6 O (3 at 1.98 and 3 at 2.03 Å) [TaO₆ octahedron, angles 87 to 96°]", "O1": "5 Li (4 at 1.86 to 2.01 and 1 at 2.38 Å) and 1 Ta at 1.98 Å", "O2": "5 Li at 1.94 to 2.07 Å and 1 Ta at 2.03 Å"}, "shortest_distances_of_other_pairs_Å": {"Li–Li": 2.34, "Li–Ta": 2.68}, "lowest_mixture_of_other_formulas": [{"formula": "Li8Ta2O9", "space_group": "P-1", "share_of_atoms": 0.679, "formation_energy_eV_per_atom": -2.616, "structure_is_by_analogy": true}, {"formula": "Li2O", "space_group": "Fm-3m", "share_of_atoms": 0.321, "formation_energy_eV_per_atom": -1.982, "structure_is_from": "the Materials Project"}], "energy_above_that_mixture_meV_per_atom": 35}, "structure": {"cell": {"a": 5.516, "c": 14.574}, "sites": [["Li", "3a", 0, 0, 0], ["Li", "9b", 0.0059, 0.3893, 0.4619], ["Li", "9b", 0.0163, 0.7291, 0.564], ["Ta", "3a", 0, 0, 0.3475], ["O", "9b", 0.0487, 0.6766, 0.0949], ["O", "9b", 0.0555, 0.3539, 0.932]], "relaxed_in": "r²SCAN", "before_relaxation": {"source": "a calculated one from the Materials Project", "space_group": "R3", "cell": {"a": 5.602, "c": 14.749}, "sites": [["Li", "3a", 0, 0, 0], ["Li", "9b", 0.0065, 0.3893, 0.4607], ["Li", "9b", 0.0165, 0.7294, 0.5639], ["Ta", "3a", 0, 0, 0.3467], ["O", "9b", 0.0495, 0.6761, 0.0938], ["O", "9b", 0.0563, 0.3551, 0.9318]]}}, "notes_on_the_results": {"notes": ["Through its 6 O, Li1 shares edges with 6 Li and 3 Ta, and corners with 12 Li (Li–O–Li 115 to 153°). Through their 4 O, Li2 and Li3 each share edges with 4 Li and 1 Ta, and corners with 8 Li (Li–O–Li 87 to 153°) and 2 Ta. Through its 6 O, Ta shares edges with 9 Li, and corners with 12 Li.", "The relaxed crystal is itself among the listed phases, one from the Materials Project, and the Materials Project or the COD lists a sample in its space group.", "No moments survive from a start with parallel spins.", "The band gap is indirect, from Γ to the zone-boundary point k = (0.5, 0, 0.5). The least direct gap lies at a point near k = (0.1, 0.41, 0.47). Here k is in the reciprocal axes of the conventional cell."]}, "run_times": {"relaxation_and_ground_state": ["r²SCAN single point, 3 runs (14 atoms): from 6 s (4×4×4 k-mesh) to 16 s (7×7×7 k-mesh) on 4 vCPUs, summing to 30 s.", "r²SCAN relaxation (14 atoms, 4×4×4 k-mesh, 5 steps): 9 s on 4 vCPUs (AMD EPYC).", "r²SCAN single point with band energies, 3 runs (14 atoms, 4×4×4 k-mesh): from 8 s (bands at 19 k-points) to 14 s (bands at 89 k-points) on 4 vCPUs, summing to 34 s.", "r²SCAN+SOC single point with band energies (14 atoms, 4×4×4 k-mesh, bands at 10 k-points): 9 s on 16 vCPUs (AMD EPYC).", "Together these used 7.3 vCPU-minutes."]}}